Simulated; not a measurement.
{"formula": "SmNi2Ge2", "space_group": "I4/mmm", "property": "optical response and colour of a metal", "method": {"name": "r²SCAN", "program": "our DFT code", "known_error": "In our tests on 21 metals, its reflectance near 633 nm missed the measured one by 4 percentage points in the median, but by 19 to 28 in copper, TiN and AuAl₂, and in an earlier test by 38 in VN."}, "notes": ["The spectrum is that of independent particles, without local fields or spin–orbit coupling. The free electrons' damping isn't calculated, but taken as 0.1 eV. The transitions between bands are smeared by 0.1 eV, and their lifetimes, which would smooth peaks and dips, are left out.", "A reflectance is a flat surface's at normal incidence, and the colour is that of its mirror reflection in daylight. They and ε are means over polarisations. The film is free-standing and has that mean ε, and the sunlight is AM1.5G. The sphere is far smaller than the wavelength, and a value for a range is a mean over photon energy. The dip is the lowest clear local minimum from 390 to 750 nm, and its place is only rough.", "The 4f electrons of Sm are held in the core, so every transition from or to them is missing.", "The lowest plasmon is taken as the first energy at which ε₁ rises through zero with an ε₂ under 2, or under 5 if that zero is sharp. The strongest peak of energy loss can lie far higher. Over 8 eV ε₁ often grazes zero, so the plasmon can be many eV wide, and another zero could have counted. Its energy hasn't been tested against measurement.", "The remaining notes are on the crystal's structure and ground state.", "Sm is calculated as trivalent, with its 4f electrons held in the core, so their moment and levels are left out. Its PAW file is pslibrary's, regenerated with an added f projector that was set by agreement with VASP."], "values": {"unscreened_plasma_energy_of_free_electrons_eV": 4.88, "least_unscreened_plasma_energy_over_polarisations_eV": 4.42, "polarisation_of_plasmon_and_onset": "along c", "lowest_plasmon_eV": 15.82, "interband_onset_eV": null, "reflectance_percent": {"450 nm": 40, "550 nm": 37, "633 nm": 38, "650 nm": 41}, "permittivity_at_633_nm": {"ε1": 0.73, "ε2": 9.1}, "dip_in_reflectance": {"wavelength_nm": 580, "reflectance_percent": 36}, "interband_ε2": {"0.5 eV": 57, "0.75 eV": 30, "1 eV": 16, "1.25 eV": 12, "1.5 eV": 11, "2 eV": 8.7, "3 eV": 9.4, "5 eV": 11}, "colour_CIELAB": {"L*": 68, "a*": 0, "b*": -3, "C*": 3}, "sunlight_absorbed_by_an_opaque_piece_percent": 46, "daylight_through_a_10_nm_film_percent": 41, "width_of_hyperbolic_range_eV": 0.0, "absorption_of_a_small_sphere_in_water_um2_per_um3": {"400 to 700 nm": 19, "700 to 1350 nm": 9.3}, "mean_interband_ε2_from_800_to_2500_nm": 22}, "structure": {"cell": {"a": 4.085, "c": 9.774}, "sites": [["Sm", "2a", 0, 0, 0], ["Ni", "4d", 0, 0.5, 0.25], ["Ge", "4e", 0, 0, 0.3686]], "relaxed_in": "r²SCAN", "starting_structure": "a calculated one from the Materials Project"}, "ground_state": {"method": "r²SCAN", "program": "our DFT code", "energy_above_hull_meV_per_atom": 0, "magnetic_order_without_4f_moments": "none"}, "notes_on_the_results": {"notes": ["The free electrons' plasma energy is 4.88 eV (4.4 across c and 5.7 along c). The plasmon is given for light polarised along c, where the crystal conducts best. That polarisation's ε₁ first rises through zero at 1.92 eV, but with an ε₂ of 5.9 that is too damped to count as a plasmon. The lowest zero that is sharp, or has little loss, is the plasmon at 15.82 eV.", "Up to 8 eV, the mean ε₂ of the transitions between bands has local peaks of 11 at 2.6 eV and 11 at 5.5 eV. For light polarised along c, the ε₂ of the transitions between bands is already over 1 at 0.3 eV, the lowest energy that is looked at, so no onset is given. A clear window, in which it stays under 1 just above the plasmon, is looked for only where the plasmon lies under 5 eV.", "At 633 nm, by axis, ε is 0.68 + 11i across c and 0.85 + 6.1i along c. Depending on the polarisation, it reflects 42% across c and 31% along c, a contrast of 11 points.", "Between 0.5 and 5 eV, a small sphere of it in water absorbs with its most prominent peak at 1.82 eV, where its cross-section for each volume is 21 μm² per μm³ and ε is −2.4 + 5.7i for the polarisation that absorbs most. By 5 eV that cross-section has risen further, to 40. The sphere's plasmon needs ε₁ near −3.5 and a small ε₂.", "From 5.53 eV to 5.69 eV, ε₁ is negative for one polarisation and positive for another. But to count as hyperbolic it has to be larger in size than ε₂ in both, and no such range is 0.05 eV wide. Within that stretch it comes nearest at 5.64 eV, where ε is 0.08 + 10i across c and −0.69 + 11i along c."]}, "run_times": {"this_property": ["Our DFT code, r²SCAN single point with independent-particle optics (5 atoms, 864 k-points, 80 bands, k·p interpolation between the k-points): 68 s on 4 vCPUs (AMD EPYC)."]}}